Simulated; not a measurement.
{"formula": "TiNiRhIn", "space_group": "F-43m", "property": "orbital make-up of the electronic states", "method": {"name": "r²SCAN, with Löwdin's projections of the states", "program": "our DFT code", "known_error": "In our tests on 61 crystals, our DFT code and VASP agreed within 0.05 eV on a centre and 1 point on a share nine times in ten, but another choice of orbitals often changes a share by 10 to 60% of itself, and typically moves a centre by 0.1 eV, or by 0.3 for an early metal's d and 0.7 for a metal's p."}, "notes": ["Our DFT code projects the states on free atoms' orbitals, made orthogonal by Löwdin's method, and our own script averages over energy, so counts and shares are approximate.", "A shell's centre is the mean energy of the middle 80% of its filled states, over all its element's atoms, and its marks are the means around their 10% and 90% points. Its count includes its share of the bonds, so a formally empty shell has one too.", "Energies are from the Fermi level, and states are counted down to −12 eV, or −17 for Ti 3d, In 5s and In 5p. A shell may have gaps between its marks, so its centre is a mean and needn't be a level. Weight in a distant band can pull a mark far out, and the centre too.", "Densities of states are of both spins, and are converged to about 5%, except beside narrow peaks and in dips. Those at the Fermi level are averaged over about 0.1 eV, so beside a steep edge they take in its tail.", "The rest of the states lies in shells that aren't named, such as most elements' outer s, or in no orbital, as between the atoms. Most metals' empty p shells aren't projected on, so their neighbours' counts and shares take in part of that weight.", "These states are calculated without spin–orbit coupling, which would split In 5p.", "The remaining notes are on the crystal's structure and ground state.", "r²SCAN can give a metal moments that are too large, or that the real one lacks, and can choose the wrong order."], "values": {"filled_shells": {"Ti 3d": {"electrons_per_atom": 2.8, "centre_eV": -2.35, "lower_mark_eV": -4.9, "upper_mark_eV": -0.4}, "Ni 3d": {"electrons_per_atom": 8.8, "centre_eV": -2.27, "lower_mark_eV": -3.6, "upper_mark_eV": -1.1}, "Rh 4d": {"electrons_per_atom": 8.4, "centre_eV": -3.01, "lower_mark_eV": -4.6, "upper_mark_eV": -1.5}, "In 5s": {"electrons_per_atom": 1.2, "centre_eV": -6.97, "lower_mark_eV": -8.5, "upper_mark_eV": -2.8}, "In 5p": {"electrons_per_atom": 2.6, "centre_eV": -3.54, "lower_mark_eV": -5.8, "upper_mark_eV": -0.8}}, "states_at_the_fermi_level_per_eV_per_atom": 0.34, "mean_states_per_eV_per_atom_in_ranges_from_the_fermi_level": {"−1.5 to 0 eV": 0.56, "−0.3 to 0 eV": 0.49, "0 to 0.3 eV": 0.65, "0 to 1.5 eV": 1.0}, "shares_at_the_fermi_level_percent": {"Ti 3d": 29, "Ni 3d": 27, "Rh 4d": 26, "In 5p": 10, "In 5s": 1, "the rest": 7}, "states_at_the_fermi_level_per_eV_per_atom_of_its_element": {"Ti 3d": 0.4, "Ni 3d": 0.37, "Rh 4d": 0.36, "In 5s": 0.009, "In 5p": 0.14}}, "structure": {"cell": {"a": 6.198}, "sites": [["Ti", "4a", 0, 0, 0], ["Ni", "4c", 0.25, 0.25, 0.25], ["Rh", "4d", 0.75, 0.75, 0.75], ["In", "4b", 0.5, 0.5, 0.5]], "relaxed_in": "r²SCAN", "starting_structure": "a calculated one from the Open Quantum Materials Database"}, "ground_state": {"method": "r²SCAN", "program": "our DFT code", "energy_above_hull_meV_per_atom": 67, "magnetic_order": "antiferromagnetic"}, "notes_on_the_results": {"notes": ["Within 1.5 eV of the Fermi level the density of states, per eV and atom and averaged over about 0.1 eV, is highest (2.28) at +1.35 eV. Within 1.5 eV of the Fermi level it is lowest (0.13) at −0.85 eV."]}, "run_times": {"this_property": ["Our DFT code, r²SCAN single point with density of states (8 atoms, 10×10×10 k-mesh, 18×18×18 k-mesh for the density of states, spin-polarised): 96 s on 16 vCPUs (Intel Xeon)."]}}